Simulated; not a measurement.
{"formula": "Na3Eu(CO3)3", "space_group": "Ama2", "property": "relaxed structure and formation energy", "method": {"name": "r²SCAN", "program": "dft", "known_error": "On oxides and halides in our tests, it missed measured formation enthalpies by 0.07 eV per atom and volumes by 1% on average. Its competing phases and elements may have used any of our builds. Put on one zero, their energies agreed within 0.13 meV per atom in nine of ten, but about one magnetic run in fifty ended in another state."}, "notes": ["A learned potential took the relaxation's first steps, and DFT finished it. No distortion of lower symmetry was looked for, except any that an order of spins or orbitals brings, so the crystal may be unstable against one.", "The hull is built from a list of measured and predicted phases of these elements, in the same method. Most of those were relaxed by a learned potential and then loosely by DFT, which in a few left the potential's cell as it was.", "A label such as Na1 counts that element's sites, in the structure's order.", "Our list of phases has no other structure of this formula, so none was compared.", "r²SCAN puts Eu's filled 4f levels too high, which narrows the gap of a compound of divalent Eu or closes it, and its volume can be 5% too small. It also binds trivalent Eu too weakly, by about 0.6 eV for each Eu atom beyond its usual error, in our test against measurement.", "Beside the open 4f shell of trivalent Ce, Eu or Yb, the gap in r²SCAN usually opens at the 4f levels, and was 4 to 8 times too narrow in our tests on five oxides.", "r²SCAN can choose the wrong magnetic order, or give one to a crystal that really has none."], "caution": "Some of these results are doubtful; see the notes after them.", "values": {"formation_energy_eV_per_atom": -2.046, "energy_above_hull_meV_per_atom": 0, "cohesive_energy_eV_per_atom": 5.41, "band_gap_eV": 0.39, "density_g_per_cm3": 3.41, "volume_Å3_per_atom": 12.21, "magnetic_order": "ferromagnetic", "kind_of_order_is_decided_in_this_method": false, "net_moment_μB_per_formula_unit": 6.0, "dimensions_of_bonding": 3, "is_polar": true, "nearest_neighbours_Å": {"C–O": 1.27, "Na–O": 2.27, "Eu–O": 2.41}, "neighbours": {"Na1": "8 O at 2.43 to 2.62 Å", "Na2": "7 O (6 at 2.27 to 2.43 and 1 at 3.10 Å)", "Na3": "9 O at 2.38 to 2.65 Å", "Eu": "9 O at 2.41 to 2.51 Å", "C1 and C2": "3 O at 1.27 to 1.31 Å", "O1": "1 C at 1.31 Å, 4 Na (1 at 2.38, 2 at 2.62 and 1 at 3.10 Å) and 1 Eu at 2.43 Å", "O2, O3 and O4": "1 C at 1.27 to 1.28 Å, 2 Na at 2.37 to 2.65 Å and 1 Eu at 2.41 to 2.51 Å", "O5": "1 C at 1.29 Å, 3 Na (1 at 2.32, 1 at 2.50 and 1 at 2.62 Å) and 1 Eu at 2.47 Å", "O6": "1 C at 1.28 Å, 3 Na (1 at 2.27, 1 at 2.55 and 1 at 2.59 Å) and 1 Eu at 2.48 Å"}, "shortest_distances_of_other_pairs_Å": {"Na–C": 2.74, "Na–Na": 3.16, "Na–Eu": 3.29}, "lowest_mixture_of_other_formulas": [{"formula": "NaEu(CO3)2", "space_group": "Pmc2_1", "share_of_atoms": 0.625, "formation_energy_eV_per_atom": -2.125, "structure_is_by_analogy": true}, {"formula": "Na2CO3", "space_group": "C2/m", "share_of_atoms": 0.375, "formation_energy_eV_per_atom": -1.875, "structure_is_from": "the Materials Project"}], "energy_above_that_mixture_meV_per_atom": -15}, "measured": ["Measured at an unlisted temperature: a = 9.942 Å, b = 11.024 Å and c = 7.147 Å (Mercier et al., Journal of Solid State Chemistry, 1997; COD 1000450). The relaxed volume is 0.2% smaller. In the measured cell, the relaxed fractional coordinates put every atom within 0.04 Å of its measured place.", "Measured: volume 12.24 Å³/atom (diffraction)."], "structure": {"cell": {"a": 9.941, "b": 11.006, "c": 7.144}, "sites": [["Na", "4a", 0, 0, 0], ["Na", "4b", 0.25, 0.0164, 0.3189], ["Na", "4b", 0.25, 0.2936, 0.4327], ["Eu", "4b", 0.25, 0.2266, 0.9293], ["C", "4b", 0.25, 0.0105, 0.703], ["C", "8c", 0.0011, 0.2976, 0.7582], ["O", "4b", 0.25, 0.0076, 0.8858], ["O", "4b", 0.25, 0.1146, 0.6231], ["O", "4b", 0.25, 0.4118, 0.1094], ["O", "8c", 0.0098, 0.1984, 0.8507], ["O", "8c", 0.1101, 0.3584, 0.7273], ["O", "8c", 0.1127, 0.1624, 0.2011]], "relaxed_in": "r²SCAN", "before_relaxation": {"source": "a measured one from the Crystallography Open Database", "space_group": "Ama2", "cell": {"a": 9.942, "b": 11.024, "c": 7.147}, "sites": [["Na", "4a", 0, 0, 0], ["Na", "4b", 0.25, 0.018, 0.3207], ["Na", "4b", 0.25, 0.2926, 0.4352], ["Eu", "4b", 0.25, 0.2284, 0.9333], ["C", "4b", 0.25, 0.0122, 0.7047], ["C", "8c", 0.0011, 0.2961, 0.7592], ["O", "4b", 0.25, 0.0096, 0.8889], ["O", "4b", 0.25, 0.1158, 0.6257], ["O", "4b", 0.25, 0.4133, 0.1123], ["O", "8c", 0.0101, 0.1969, 0.8503], ["O", "8c", 0.1093, 0.3586, 0.7324], ["O", "8c", 0.1131, 0.1648, 0.1995]]}}, "notes_on_the_results": {"notes": ["Through its 8 O, Na1 shares faces with 4 Na and 2 Eu, edges with 2 C, and corners with 4 Na, 2 Eu and 4 C. Through its 7 O, Na2 shares faces with 4 Na and 2 Eu, an edge with 1 C, and corners with 1 Na, 1 Eu and 5 C. Through its 9 O, Na3 shares faces with 4 Na and 2 Eu, edges with 3 C, and corners with 3 Na, 3 Eu and 3 C. Through its 9 O, Eu shares faces with 6 Na, edges with 3 C, and corners with 6 Na and 3 C. Through its 3 O, each C shares edges with 2 Na and 1 Eu, and corners with 4 Na and 1 Eu.", "The formation energy is relative to bcc Na, distorted bcc Eu (antiferromagnetic in r²SCAN), graphite and O₂ molecules.", "The relaxed crystal is itself among the listed phases, one from the Materials Project, and the Materials Project or the COD lists a sample in its space group.", "Its Eu has a moment of about 6 μB, which marks it as trivalent, or nearly so. The real trivalent ion has no moment in its ground state, since its orbital moment, which is left out here, cancels its spin. r²SCAN also puts its one empty majority-spin 4f level at or just above the Fermi level, which closes any real gap or makes it far too narrow.", "The magnetic order is undecided, since the lowest states are too close to rank with confidence.", "The gap depends on the order: in r²SCAN and on the same k-points, another state, with opposed spins and no net moment, has a gap that is 0.06 eV wider.", "A distortion to a lower symmetry shifts atoms by up to 0.04 Å, which is averaged out in the structure that is given. Before that averaging, Eu has 9 O at 2.41 to 2.51 Å.", "Whether the band gap is direct is left open, since the calculated cell is nearly 2 copies of a smaller one, whose bands it folds together."]}, "run_times": {"relaxation_and_ground_state": ["The learned potential PET-OMat, first guess at the structure, which DFT may not use (32 atoms): 12 s on 4 vCPUs (AMD EPYC).", "r²SCAN single point (32 atoms, 24 k-points, spin-polarised): 2.0 min on 4 vCPUs (AMD EPYC).", "r²SCAN single point (64 atoms, 32 k-points, spin-polarised, light settings): 7.1 min on 16 vCPUs (AMD EPYC).", "r²SCAN single point (64 atoms, 32 k-points, spin-polarised, light settings): 4.3 min on 32 vCPUs (AMD EPYC).", "r²SCAN relaxation (32 atoms, 48 k-points, spin-polarised, 9 steps): 4.7 min on 16 vCPUs (AMD EPYC).", "r²SCAN single point, 16 runs (spin-polarised): from 20 s (32 atoms, 48 k-points, light settings) to 1.9 min (128 atoms, 32 k-points) on 16 vCPUs (AMD EPYC), summing to 12 min.", "r²SCAN relaxation, 7 runs (spin-polarised): from 65 s to 3.0 min (both of those: 64 atoms, 24 k-points, 6 steps) on 16 vCPUs (AMD EPYC), summing to 14 min.", "r²SCAN single point with band energies, 2 runs (32 atoms, 96 k-points, spin-polarised): 53 s (bands at 27 k-points) and 3.2 min (bands at 104 k-points) on 16 vCPUs (AMD EPYC).", "Together these used 14 vCPU-hours."]}}